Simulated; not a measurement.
{"formula": "AuInTe2", "space_group": "I-42m", "property": "effective masses", "method": {"name": "r²SCAN+rVV10 without spin–orbit coupling or phonons, as the bare bands' conductivity masses, averaged over each edge's carriers at 300 K", "program": "The DFT code and BoltzTraP2 26.3.1", "known_error": "In our tests against HSE06 with spin–orbit coupling, r²SCAN's mean masses were 8% off for the electrons of 12 semiconductors and 13% off for the holes of nine, which were mostly too light."}, "notes": ["A carrier's mass is the harmonic mean over directions.", "The distance to the next band is the least at one k-point, among the states within 0.1 eV of the edge.", "Spin–orbit coupling on its heavy atoms can change the masses markedly.", "Coordinates of k are in the reciprocal axes of the conventional cell.", "The remaining notes are on the crystal's structure and ground state.", "The gap in r²SCAN+rVV10 is typically 20 to 30% too narrow, by our tests."], "values": {"electron_mass_mₑ": 0.3, "electron_masses_by_direction_mₑ": {"in the ab plane": 0.28, "along c": 0.34}, "electron_density_of_states_mass_mₑ": 0.28, "effective_density_of_conduction_states_at_300_K_per_cm3": 3.7e+18, "conduction_bottom_at": "Γ", "distance_to_the_next_conduction_band_eV": 1.13, "hole_mass_mₑ": 0.46, "hole_masses_by_direction_mₑ": {"in the ab plane": 0.36, "along c": 1.0}, "hole_density_of_states_mass_mₑ": 1.8, "effective_density_of_valence_states_at_300_K_per_cm3": 6e+19, "valence_top_at": "near k = (0.26, 0.26, 0)", "distance_to_the_next_valence_band_eV": 0.0}, "structure": {"cell": {"a": 6.231, "c": 13.747}, "sites": [["Au", "4e", 0, 0, 0.1033], ["In", "4d", 0, 0.5, 0.25], ["Te", "8i", 0.2084, 0.2084, 0.3784]], "relaxed_in": "r²SCAN+rVV10", "starting_structure": "a calculated one from the Open Quantum Materials Database"}, "ground_state": {"method": "r²SCAN+rVV10", "program": "dft", "energy_above_hull_meV_per_atom": 8, "magnetic_order": "none"}, "run_times": {"this_property": ["r²SCAN+rVV10 single point with band energies, 2 runs (8 atoms, 32 k-points): 9 s (bands at 1 k-point) and 17 s (bands at 27 k-points) on 4 vCPUs (AMD EPYC).", "r²SCAN+rVV10 single point with band energies, 5 runs (8 atoms, 32 k-points): from 20 s (bands at 158 k-points) to 32 s (bands at 320 k-points) on 16 vCPUs (AMD EPYC), summing to 2.0 min.", "BoltzTraP2, band interpolation and Boltzmann transport (8 atoms, 5 bands, 654 irreducible k-points): 11 s on 4 vCPUs (Intel Xeon).", "Together these used 35 vCPU-minutes."]}}